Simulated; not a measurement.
{"formula": "Sr2Ca3Ga2", "space_group": "C2/m", "property": "Bader charges", "method": {"name": "r²SCAN, with Bader's analysis of the density", "program": "our DFT code", "known_error": "In our tests on over 100 crystals, our DFT code's and VASP's mean charges of an element differed by 0.01 e in the median, and by about 0.3 e at most, in perchlorates, where our DFT code's match a calculation with all the electrons."}, "notes": ["Sites are numbered by element in the order of the structure's list, and are given only where an element's atoms differ by 0.05 e or more.", "A Bader charge is not an oxidation state: in a salt it's usually smaller, and in an alloy it also counts how the atoms share the space.", "Our own script averages the atoms' charges, and gives any maximum of the density on a bond between two like atoms of a non-metal or metalloid to those atoms.", "Electrons between the atoms, as in an electride, count as an atom's unless the density has a maximum there."], "caution": "The crystal's structure or ground state is in some doubt; see the notes after the results.", "values": {"mean_charges_e": {"Sr": 1.11, "Ca": 0.97, "Ga": -2.57}, "charges_of_unlike_sites_e": {"Ca1": 1.18, "Ca2": 0.86}, "mean_basin_volumes_Å3": {"Sr": 27.7, "Ca": 25.5, "Ga": 59.0}}, "structure": {"cell": {"a": 13.603, "b": 4.206, "c": 9.568, "beta": 114.15}, "sites": [["Sr", "4i", 0.3432, 0, 0.1904], ["Ca", "2a", 0, 0, 0], ["Ca", "4i", 0.1286, 0, 0.4336], ["Ga", "4i", 0.3303, 0, 0.7812]], "relaxed_in": "r²SCAN", "starting_structure": "a calculated one from the Alexandria database"}, "ground_state": {"method": "r²SCAN", "program": "our DFT code", "energy_above_hull_meV_per_atom": null, "magnetic_order": "ferrimagnetic"}, "notes_on_the_results": {"notes": ["The remaining notes are on the crystal's structure and ground state.", "DFT often gives a metal weak moments that the real one lacks, so this one's may not be real."]}, "run_times": {"this_property": ["Our DFT code, r²SCAN single point with Bader charges (7 atoms, 432 k-points, spin-polarised): 71 s on 16 vCPUs (Intel Xeon)."]}}